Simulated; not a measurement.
{"material": "GaN with Lu on 8.33% of the cation sites, as a (0001) film at -3% biaxial strain", "series": ["GaN with 4 X on cation sites, in a cell of 48 formula units, as a film at -3% strain: the element X changes", "GaN with 4 Lu on cation sites, in a cell of 48 formula units, as a film: the strain changes", "GaN with n Lu on cation sites, in a cell of 48 formula units, as a film at -3% strain: the number n changes"], "method": "Plane-wave PAW DFT in our DFT code, with static nuclei, in a neutral periodic cell of 48 formula units, Ga44Lu4N48. Structures were searched with the learned potential PET-MAD, which also proposed the steps, and relaxed on r²SCAN+rVV10's forces at the k-point (¼, ¼, ¼). Values in r²SCAN, PBEsol and LDA are each relaxed again in that functional, on its own lattice, and HSE06's are single points on the r²SCAN+rVV10 structures. Energies, gaps and charges are taken on four k-points that include Γ, after a search for lower electronic states, which also tries spin in the main method, and in the others if the gap is narrow. A gap is between the last filled and the first empty level there, a defect's included. The smooth cutoff is centred at 570 eV, or 510 eV in HSE06. The film is a bulk cell with no surfaces, whose plane is held at this strain from the same composition's stress-free wurtzite phase (positive is tensile). Its height is free. The cations are in one fixed quasi-random arrangement. Coordinations are Hoppe's effective ones, with their weighted bond lengths. The layered structure is the wurtzite's own cell, relaxed with each column's mean buckling held at zero, so it needn't be a minimum. Two cells' levels are lined up by the mean electrostatic potential at their N atoms. There is no vibrational, surface or interface energy.", "known_errors": ["The checks against measurements give mean differences, for r²SCAN+rVV10 unless another method is named. Our marks were set beforehand. A value's is in brackets, and changes between compositions or stresses have to be within 50% of their size, with 80% going the right way.", "The lattice constant a, against AlScN and GaScN films: 0.8% off on 13 values (mark 1%); the changes are 31% off; 9 of 9 go the right way. This met our marks.", "The ratio c/a, against AlScN, AlBN, GaScN and ZnMgO films: 0.9% off on 20 values (mark 1.5%); the changes are 33% off; 12 of 12 go the right way. This met our marks.", "The HSE06 gap, against AlScN, AlBN, AlYN and ZnMgO films: 12% off on 13 values (mark 10%); the changes are 39% off; 7 of 8 go the right way. This missed our marks.", "The dopant's share past which rock salt is lower than wurtzite, against where it first appears in films: 33% off on 4 values (mark 25%). This missed our marks. It's 49% against 35 to 40% in AlScN, 37% against 58% in ZnMgO, and 19% against 30% in AlCrN.", "Other dopants weren't checked, nor the effects of vacancies or strain.", "VASP's r²SCAN+rVV10 differs by 1% on 7 energies (of 339 meV per formula unit on average).", "In undoped crystals, on 33 energies (of 350 meV per formula unit on average), the differences from the RPA are 3% for r²SCAN+rVV10, 5% for r²SCAN, 9% for PBEsol, 6% for LDA and 4% for HSE06.", "A doped cell's stress-free phases are searched twice, the second time harder. So a lower form may remain.", "Another quasi-random arrangement of the dopants changed 36 energies between phases by 5% on average, and 27 meV per formula unit at most."], "energy_over_the_wurtzite_phase_meV_per_formula_unit": {"layered hexagonal (held flat)": {"r²SCAN+rVV10": 635.6, "r²SCAN": 608.2, "PBEsol": 597.3, "LDA": 635.1, "HSE06": 606.9, "methods_agree_on_the_sign": "yes"}}, "lowest_of_these": {"r²SCAN+rVV10": "wurtzite", "r²SCAN": "wurtzite", "PBEsol": "wurtzite", "LDA": "wurtzite", "HSE06": "wurtzite"}, "changes": {"from": "GaN with Lu on 8.33% of the cation sites, as a (0001) film at 0% biaxial strain", "the layered hexagonal (held flat) phase's energy over the wurtzite phase's, in meV per formula unit": {"r²SCAN+rVV10": 120.7, "r²SCAN": 100.7, "PBEsol": 108.0, "LDA": 120.9, "HSE06": 90.3, "methods_agree_on_the_sign": "yes"}, "the wurtzite phase's gap, in eV": {"r²SCAN+rVV10": 0.09, "r²SCAN": 0.11, "PBEsol": 0.08, "LDA": 0.07, "HSE06": 0.12, "methods_agree_on_the_sign": "yes"}, "the wurtzite phase's last filled and first empty levels, in eV": {"HSE06": [0.05, 0.17]}}, "phases": {"wurtzite": {"search": "PET-MAD relaxed 17 starts, of which 17 kept this phase, and r²SCAN+rVV10 refined 1.", "r²SCAN+rVV10": {"a_A": 3.125, "c_A": 5.304, "c_over_a": 1.698, "mean_u": 0.3696, "least_and_most_buckling_of_a_column_A": [0.59, 0.74], "volume_per_cation_site_A3": 22.42, "by_element": {"Ga": {"coordination": 4.0, "bond_A": 1.924, "bader_charge_e": 1.67}, "Lu": {"coordination": 4.0, "bond_A": 2.116, "bader_charge_e": 1.93}, "N": {"coordination": 3.9, "bond_A": 1.932, "bader_charge_e": -1.69}}, "mean_stress_in_the_plane_GPa": -13.1}, "r²SCAN": {"a_A": 3.131, "c_A": 5.313}, "PBEsol": {"a_A": 3.129, "c_A": 5.315}, "LDA": {"a_A": 3.099, "c_A": 5.269}, "gap_eV": {"r²SCAN+rVV10": 2.5, "r²SCAN": 2.51, "PBEsol": 2.03, "LDA": 2.26, "HSE06": 3.39}}, "layered hexagonal (held flat)": {"r²SCAN+rVV10": {"a_A": 3.125, "c_A": 5.88, "c_over_a": 1.882, "mean_u": 0.5, "least_and_most_buckling_of_a_column_A": [0.0, 0.0], "volume_per_cation_site_A3": 24.86, "by_element": {"Ga": {"coordination": 3.2, "bond_A": 1.853, "bader_charge_e": 1.64}, "Lu": {"coordination": 4.4, "bond_A": 2.174, "bader_charge_e": 2.0}, "N": {"coordination": 3.1, "bond_A": 1.86, "bader_charge_e": -1.67}}, "mean_stress_in_the_plane_GPa": -15.5}, "r²SCAN": {"a_A": 3.131, "c_A": 5.954}, "PBEsol": {"a_A": 3.129, "c_A": 5.906}, "LDA": {"a_A": 3.099, "c_A": 5.831}, "gap_eV": {"r²SCAN+rVV10": 1.76, "r²SCAN": 1.78, "PBEsol": 1.34, "LDA": 1.5, "HSE06": 2.61}, "last_filled_and_first_empty_levels'_shifts_from_the_wurtzite_phase_eV": {"HSE06": [0.11, -0.68]}}}, "r²SCAN+rVV10_structure_of_the_wurtzite_phase": {"cell_A": [[9.374, 0.0, 0.0], [0.0, 10.824, 0.0], [0.0, 0.0, 10.608]], "fractional_positions": {"Ga": "0.9987 0.0018 0.0001; 0.1650 0.2503 0.9991; 0.0012 0.1674 0.2499; 0.1614 0.4160 0.2467; 0.9962 0.9996 0.4992; 0.1618 0.2512 0.4990; 0.9998 0.1668 0.7490; 0.1637 0.4169 0.7540; 0.9981 0.5006 0.9996; 0.1643 0.7497 0.0005; 0.0014 0.6670 0.2493; 0.1627 0.9161 0.2456; 0.9953 0.4990 0.5003; 0.1611 0.7524 0.4986; 0.0010 0.6652 0.7495; 0.1621 0.9152 0.7556; 0.3322 0.0002 0.9999; 0.5005 0.2471 0.0054; 0.3299 0.1697 0.2464; 0.5035 0.4114 0.2460; 0.5049 0.2468 0.4936; 0.3308 0.1632 0.7533; 0.3304 0.5020 0.0073; 0.4979 0.7513 0.9953; 0.3302 0.6734 0.2470; 0.5001 0.9197 0.2441; 0.5030 0.7531 0.5053; 0.3293 0.6703 0.7532; 0.5015 0.9169 0.7552; 0.6682 0.0009 0.9992; 0.8333 0.2496 0.9991; 0.6693 0.1648 0.2495; 0.8359 0.4125 0.2501; 0.6725 0.9978 0.4984; 0.8337 0.2490 0.4990; 0.6681 0.1611 0.7473; 0.8378 0.4153 0.7503; 0.6693 0.4992 0.0019; 0.8362 0.7522 0.9959; 0.8371 0.9199 0.2487; 0.6741 0.4979 0.5030; 0.8359 0.7507 0.5054; 0.6700 0.6690 0.7494; 0.8355 0.9176 0.7502", "Lu": "0.3346 0.0005 0.5009; 0.5021 0.4106 0.7571; 0.3321 0.5019 0.4924; 0.6663 0.6699 0.2537", "N": "0.0004 0.0039 0.1828; 0.1645 0.2513 0.1814; 0.9985 0.1645 0.4346; 0.1483 0.4109 0.4270; 0.0006 0.0011 0.6842; 0.1670 0.2504 0.6853; 0.9995 0.1671 0.9329; 0.1655 0.4174 0.9384; 0.9975 0.5013 0.1830; 0.1638 0.7499 0.1827; 0.9978 0.6643 0.4349; 0.1515 0.9131 0.4270; 0.0008 0.4991 0.6847; 0.1642 0.7519 0.6840; 0.0003 0.6657 0.9327; 0.1641 0.9163 0.9389; 0.3304 0.0022 0.1858; 0.5010 0.2445 0.1866; 0.3308 0.1821 0.4269; 0.5185 0.4104 0.4293; 0.3304 0.9958 0.7031; 0.4987 0.2310 0.6753; 0.3329 0.1681 0.9372; 0.4976 0.4164 0.9575; 0.3327 0.5014 0.1939; 0.4868 0.7579 0.1745; 0.3338 0.6870 0.4289; 0.5170 0.9114 0.4260; 0.3227 0.5060 0.6925; 0.4988 0.7507 0.6899; 0.3307 0.6669 0.9366; 0.5011 0.9188 0.9372; 0.6693 0.0001 0.1824; 0.8350 0.2477 0.1836; 0.6711 0.1626 0.4329; 0.8344 0.4141 0.4339; 0.6682 0.9955 0.6835; 0.8327 0.2491 0.6839; 0.6661 0.1674 0.9327; 0.8337 0.4155 0.9338; 0.6707 0.4885 0.1817; 0.8473 0.7583 0.1772; 0.6683 0.6658 0.4552; 0.8349 0.9139 0.4336; 0.6804 0.5047 0.6840; 0.8373 0.7522 0.6885; 0.6672 0.6667 0.9357; 0.8337 0.9188 0.9331"}}, "run_times": ["one phase's search with PET-MAD, and its r²SCAN+rVV10 relaxations in our DFT code (96 atoms): 175 s on 4 vCPUs (AMD EPYC).", "one phase's search with PET-MAD, and its r²SCAN+rVV10 relaxations in our DFT code (96 atoms): 116 s on 8 vCPUs (AMD EPYC).", "one phase's r²SCAN+rVV10 relaxations in our DFT code as a clamped film, with starts and steps from PET-MAD (96 atoms): 153 s on 8 vCPUs (Intel Xeon).", "one route's r²SCAN+rVV10 relaxations and elastic bands in our DFT code, with starts and steps from PET-MAD (96 atoms): 3,228 s on 8 vCPUs (Intel Xeon).", "r²SCAN+rVV10 single points in our DFT code, with a search for lower electronic states and Bader charges (96 atoms): 554 s on 8 vCPUs (Intel Xeon).", "the phases, bands and saddle relaxed again in r²SCAN, in our DFT code, with steps from PET-MAD (96 atoms): 716 s on 8 vCPUs (AMD EPYC).", "r²SCAN single points in our DFT code, with a search for lower electronic states (96 atoms): 137 s on 8 vCPUs (Intel Xeon).", "the phases, bands and saddle relaxed again in PBEsol, in our DFT code, with steps from PET-MAD (96 atoms): 615 s on 8 vCPUs (Intel Xeon).", "PBEsol single points in our DFT code, with a search for lower electronic states (96 atoms): 72 s on 8 vCPUs (AMD EPYC 9755).", "the phases, bands and saddle relaxed again in LDA, in our DFT code, with steps from PET-MAD (96 atoms): 472 s on 8 vCPUs (AMD EPYC).", "LDA single points in our DFT code, with a search for lower electronic states (96 atoms): 88 s on 8 vCPUs (Intel Xeon).", "HSE06 single points in our DFT code, with a search for lower electronic states (96 atoms): 1,994 s on 16 vCPUs (Intel Xeon)."]}